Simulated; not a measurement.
{"formula": "Gd3MgAlS7", "space_group": "P6_3", "property": "band gap", "method": {"name": "HSE06, without phonons or spin–orbit coupling", "program": "dft", "known_error": "In our tests on 150 semiconductors to which it gave 1 to 4 eV, HSE06 missed the measured gap by 0.3 eV on average, and was up to about 1 eV too narrow in ionic ones."}, "notes": ["HSE06 with spin–orbit coupling isn't set up here for magnets.", "The remaining notes are on the crystal's structure and ground state.", "r²SCAN can choose the wrong magnetic order, or give one to a crystal that really has none."], "caution": "The crystal's structure or ground state is in some doubt; see the notes after the results.", "structure": {"cell": {"a": 9.78, "c": 6.171}, "sites": [["Gd", "6c", 0.1512, 0.38, 0], ["Mg", "2a", 0, 0, 0.3244], ["Al", "2b", "1/3", "2/3", 0.4231], ["S", "2b", "1/3", "2/3", 0.7852], ["S", "6c", 0.0946, 0.5734, 0.2696], ["S", "6c", 0.1024, 0.2413, 0.5843]], "relaxed_in": "r²SCAN", "starting_structure": "a calculated one from the Materials Project"}, "values": {"band_gap_eV": 3.44, "gap_type": "indirect", "valence_top_at": "Γ", "conduction_bottom_at": "L", "least_direct_gap_eV": 3.82, "least_direct_gap_at": "Γ", "band_gap_with_spin_orbit_eV": null}, "ground_state": {"method": "r²SCAN", "program": "dft", "energy_above_hull_meV_per_atom": 10, "band_gap_eV": 2.56, "magnetic_order": "antiferromagnetic", "kind_of_order_is_decided_in_this_method": false}, "notes_on_the_results": {"notes": ["The remaining notes are on the crystal's structure and ground state.", "The magnetic order is undecided, since the lowest states are too close to rank with confidence."]}, "run_times": {"this_property": ["HSE06 single point with band energies (24 atoms, 36 k-points, bands at 6 k-points, spin-polarised): 2.7 min on 32 vCPUs (AMD EPYC)."]}}